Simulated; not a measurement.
{"formula": "F", "space_group": "Cmce", "property": "spin–orbit splittings at the band edges", "method": {"name": "r²SCAN with spin–orbit coupling", "program": "dft", "known_error": "In our tests on 11 semiconductors with no atom heavier than tellurium, r²SCAN's split-off energies were typically 5% under the measured ones (in Carrier and Wei, arXiv:cond-mat/0403409), while its gaps are usually too narrow, and its spin splittings have had only one test against measurement (Sakano et al., arXiv:1205.3005)."}, "notes": ["The bands, and so the gap, were made self-consistent with spin–orbit coupling, with no atom moved.", "The crystal has an inversion, which with time reversal keeps every level twofold, so no band's spins are split.", "The remaining notes are on the crystal's structure and ground state.", "In a crystal of molecules, the gap in r²SCAN+rVV10 was typically 35 to 45% narrower than by G₀W₀ in our tests."], "structure": {"cell": {"a": 4.928, "b": 3.247, "c": 6.503}, "sites": [["F", "8f", 0, 0.0958, 0.0965]], "relaxed_in": "r²SCAN+rVV10", "starting_structure": "a measured one from the Crystallography Open Database"}, "values": {"r²SCAN_gap_without_the_coupling_eV": 3.82, "r²SCAN_gap_with_the_coupling_eV": 3.82, "valence_top_at": "Γ", "conduction_bottom_at": "Γ", "valence_spin_splitting_meV": 0, "valence_spin_splitting_coefficient_α_eV_Å": 0, "conduction_spin_splitting_meV": 0, "conduction_spin_splitting_coefficient_α_eV_Å": 0}, "ground_state": {"method": "r²SCAN+rVV10", "program": "dft", "energy_above_hull_meV_per_atom": 0, "magnetic_order": "none"}, "notes_on_the_results": {"notes": ["Without the coupling, the valence edge at Γ has three levels within 186 meV. With it, the second pair of levels there lies 24 meV lower than the first, and the third 191 meV lower. The closest fit to one threefold level has a split-off energy of under 1 meV. That doesn't count as a value, since the fit misses one of the levels by 3.9 meV.", "Without the coupling, the conduction edge isn't a threefold level that lies clear of the other bands, so it gets no split-off energy.", "The remaining notes are on the crystal's structure and ground state.", "Its volume ends 19% smaller than in the measured structure from which it began. The calculation leaves out thermal and zero-point expansion.", "The crystal's relaxation began in space group C2/c with 4 atoms in the primitive cell, and ended within 0.03 Å of the higher symmetry of space group Cmce."]}, "run_times": {"this_property": ["r²SCAN single point, 2 runs (4 atoms): 4 s (192 k-points) and 7 s (768 k-points) on 4 vCPUs (AMD EPYC).", "r²SCAN single point with band energies, 2 runs (4 atoms, 192 k-points): 5 s (bands at 5 k-points) and 7 s (bands at 287 k-points) on 4 vCPUs (AMD EPYC).", "r²SCAN+SOC single point with band energies (4 atoms, 192 k-points, with a search for the band edges over many further k-points): 8 s on 4 vCPUs (AMD EPYC).", "Together these used 2.1 vCPU-minutes."]}}